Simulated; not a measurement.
{"formula": "La2SbN", "space_group": "Pnma", "property": "effective masses", "method": {"name": "r²SCAN+rVV10 without spin–orbit coupling or phonons, as the bare bands' conductivity masses, averaged over each edge's carriers at 300 K", "program": "The DFT code and BoltzTraP2 26.3.1", "known_error": "In our tests against HSE06 with spin–orbit coupling, r²SCAN's mean masses were 8% off for the electrons of 12 semiconductors and 13% off for the holes of nine, which were mostly too light."}, "notes": ["A carrier's mass is the harmonic mean over directions.", "The distance to the next band is the least at one k-point, among the states within 0.1 eV of the edge.", "Spin–orbit coupling on its heavy atoms can change the masses markedly."], "caution": "The crystal's structure or ground state is in some doubt; see the notes after the results.", "structure": {"cell": {"a": 7.602, "b": 4.402, "c": 13.118}, "sites": [["La", "4c", 0.0946, 0.25, 0.2372], ["La", "4c", 0.1808, 0.25, 0.9614], ["Sb", "4c", 0.126, 0.25, 0.6384], ["N", "4c", 0.4468, 0.25, 0.4099]], "relaxed_in": "r²SCAN+rVV10", "starting_structure": "a calculated one from the Alexandria database"}, "values": {"electron_mass_mₑ": 0.41, "electron_masses_by_direction_mₑ": {"along b": 0.16, "along a": 1.1, "along c": 6.2}, "electron_density_of_states_mass_mₑ": 1.2, "effective_density_of_conduction_states_at_300_K_per_cm3": 3.3e+19, "conduction_bottom_at": "Γ", "distance_to_the_next_conduction_band_eV": 0.0, "hole_mass_mₑ": 0.26, "hole_masses_by_direction_mₑ": {"along b": 0.11, "along a": 0.47, "along c": 5.5}, "hole_density_of_states_mass_mₑ": 0.61, "effective_density_of_valence_states_at_300_K_per_cm3": 1.2e+19, "valence_top_at": "Γ", "distance_to_the_next_valence_band_eV": 0.0}, "ground_state": {"method": "r²SCAN+rVV10", "program": "dft", "energy_above_hull_meV_per_atom": 53, "magnetic_order": "none"}, "notes_on_the_results": {"notes": ["The remaining notes are on the crystal's structure and ground state.", "The crystal lies 53 meV per atom above another structure of this formula, one built by analogy with a form of La₂BiN, in space group P4/nmm.", "In r²SCAN+rVV10, a gap as narrow as this crystal's is often half the real one, or less."]}, "run_times": {"this_property": ["r²SCAN+rVV10 single point with band energies, 6 runs (16 atoms, 60 k-points): from 13 s (bands at 32 k-points) to 43 s (bands at 320 k-points) on 16 vCPUs, summing to 3.0 min.", "BoltzTraP2, band interpolation and Boltzmann transport (16 atoms, 5 bands, 462 irreducible k-points): 7 s on 4 vCPUs (Intel Xeon).", "Together these used 48 vCPU-minutes."]}}